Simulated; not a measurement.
{"formula": "TlCoZrSe3", "space_group": "P2_1/m", "property": "orbital make-up of the electronic states", "method": {"name": "r²SCAN+rVV10, with Löwdin's projections of the states", "program": "our DFT code", "known_error": "In our tests on 61 crystals, our DFT code and VASP agreed within 0.05 eV on a centre and 1 point on a share nine times in ten, but another choice of orbitals often changes a share by 10 to 60% of itself, and typically moves a centre by 0.1 eV, or by 0.3 for an early metal's d and 0.7 for a metal's p."}, "notes": ["Our DFT code projects the states on free atoms' orbitals, made orthogonal by Löwdin's method, and our own script averages over energy, so counts and shares are approximate.", "A shell's centre is the mean energy of the middle 80% of its filled states, over all its element's atoms, and its marks are the means around their 10% and 90% points. Its count includes its share of the bonds, so a formally empty shell has one too.", "Energies are from the valence-band top, and states are counted down to −12 eV, or −17 for Tl 6s, Tl 6p, Zr 4d and Se 4p. A shell may have gaps between its marks, so its centre is a mean and needn't be a level. Weight in a distant band can pull a mark far out, and the centre too.", "The shares of the highest filled and the lowest empty state are means over any states that are degenerate with them. Those within 0.3 eV can differ, since a flatter band nearby can outweigh that state.", "The rest of the states lies in shells that aren't named, such as most elements' outer s, or in no orbital, as between the atoms. Most metals' empty p shells aren't projected on, so their neighbours' counts and shares take in part of that weight.", "These states are calculated without spin–orbit coupling, which would split Se 4p and Tl 6p.", "The remaining notes are on the crystal's structure and ground state.", "r²SCAN's large moments can open a gap in a chalcogenide or pnictide of Fe, Co or Ni that is really a metal, as FeSe is, though a real gap may also be over twice as wide.", "r²SCAN+rVV10 can choose the wrong magnetic order, or give one to a crystal that really has none.", "r²SCAN puts the magnetic metals Cr, Fe and Co too low in energy beside many of their compounds, so this crystal's energy above the hull may be too high."], "values": {"filled_shells": {"Tl 6s": {"electrons_per_atom": 1.9, "centre_eV": -5.18, "lower_mark_eV": -6.8, "upper_mark_eV": -2.0}, "Tl 6p": {"electrons_per_atom": 0.9, "centre_eV": null, "lower_mark_eV": null, "upper_mark_eV": -1.8}, "Co 3d": {"electrons_per_atom": 7.7, "centre_eV": -2.26, "lower_mark_eV": -4.3, "upper_mark_eV": -0.7}, "Zr 4d": {"electrons_per_atom": 2.8, "centre_eV": null, "lower_mark_eV": null, "upper_mark_eV": -0.9}, "Se 4p": {"electrons_per_atom": 4.6, "centre_eV": -3.31, "lower_mark_eV": -5.3, "upper_mark_eV": -1.3}}, "shares_within_0.3_eV_of_the_valence_band_top_percent": {"Co 3d": 47, "Se 4p": 32, "Zr 4d": 15, "Tl 6p": 1, "the rest": 4}, "shares_within_0.3_eV_of_the_conduction_band_bottom_percent": {"Zr 4d": 48, "Co 3d": 27, "Se 4p": 11, "Tl 6p": 6, "the rest": 7}, "shares_of_the_highest_filled_state_percent": {"Se 4p": 40, "Co 3d": 37, "Zr 4d": 17, "Tl 6p": 1, "Tl 6s": 1, "the rest": 3}, "shares_of_the_lowest_empty_state_percent": {"Zr 4d": 79, "Se 4p": 10, "Co 3d": 5, "Tl 6p": 2, "the rest": 5}}, "structure": {"cell": {"a": 8.646, "b": 3.804, "c": 9.586, "beta": 111.7}, "sites": [["Tl", "2e", 0.2384, 0.25, 0.2554], ["Co", "2e", 0.0786, 0.25, 0.6079], ["Zr", "2e", 0.6969, 0.25, 0.1657], ["Se", "2e", 0.0984, 0.25, 0.8656], ["Se", "2e", 0.5376, 0.25, 0.8557], ["Se", "2e", 0.7786, 0.25, 0.458]], "relaxed_in": "r²SCAN+rVV10", "starting_structure": "a calculated one from the Alexandria database"}, "ground_state": {"method": "r²SCAN+rVV10", "program": "our DFT code", "energy_above_hull_meV_per_atom": 5, "magnetic_order": "antiferromagnetic"}, "notes_on_the_results": {"notes": ["Part of Tl 6p lies far down, among the s bands, which pull its lower mark down to −13.6 eV, and can pull its centre too, which comes out at −5.68 eV, so neither is given as a value.", "Part of Zr 4d lies far down, among the s bands, which pull its lower mark down to −9.2 eV, and can pull its centre too, which comes out at −3.25 eV, so neither is given as a value."]}, "run_times": {"this_property": ["Our DFT code, r²SCAN+rVV10 single point with density of states (24 atoms, 72 k-points, 360-point k-mesh for the density of states, spin-polarised): 7.4 min on 16 vCPUs (Intel Xeon)."]}}